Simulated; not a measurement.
{"formula": "SrMgCr(PO4)2", "space_group": "P-1", "property": "effective masses", "method": {"name": "r²SCAN+U without spin–orbit coupling or phonons, as the bare bands' conductivity masses, averaged over each edge's carriers at 300 K", "program": "The DFT code and BoltzTraP2 26.3.1"}, "notes": ["A carrier's mass is the harmonic mean over directions.", "The distance to the next band is the least at one k-point, among the states within 0.1 eV of the edge.", "The moments are held in their order, which a real crystal may have lost at 300 K. Another order, even of nearly the same energy, can halve or double a heavy mass.", "Values are capped at 50 mₑ. A heavier mass is only rough, and the interpolation's noise can make it far too light.", "These masses can depend strongly on the U, and with the same U two codes differed by a quarter in one of our tests. Real carriers in such a crystal may hop as small polarons, which are left out.", "Coordinates of k are in the reciprocal axes of the conventional cell.", "The remaining notes are on the crystal's structure and ground state.", "In our tests on oxides, the gap in r²SCAN with a U missed measured ones by 0.5 eV on average, and was about as often too wide as too narrow.", "r²SCAN+U can choose the wrong magnetic order, or give one to a crystal that really has none."], "caution": "Some of these results are doubtful; see the notes after them.", "values": {"electron_mass_mₑ": 21, "electron_masses_by_direction_mₑ": {"at 18° from [110]": 11, "at 15° from the normal to the ab plane": 30, "at 20° from [1−10]": "over 50"}, "electron_density_of_states_mass_mₑ": 14, "effective_density_of_conduction_states_at_300_K_per_cm3": 1.3e+21, "conduction_bottom_at": "zone-boundary point k = (0, 0.5, 0)", "distance_to_the_next_conduction_band_of_its_spin_eV": 0.43, "hole_mass_mₑ": 11, "hole_masses_by_direction_mₑ": {"along a": 3.7, "at 9° from b": "over 50", "normal to the ab plane": "over 50"}, "hole_density_of_states_mass_mₑ": 12, "effective_density_of_valence_states_at_300_K_per_cm3": 1e+21, "valence_top_at": "zone-boundary point k = (0, 0.5, 0)", "distance_to_the_next_valence_band_of_its_spin_eV": 0.92}, "structure": {"cell": {"a": 5.649, "b": 6.592, "c": 9.251, "alpha": 109.32, "beta": 102.17, "gamma": 98.69}, "sites": [["Sr", "2i", 0.2341, 0.2033, 0.4415], ["Mg", "2i", 0.5052, 0.4187, 0.1485], ["Cr", "2i", 0.1392, 0.8537, 0.0441], ["P", "2i", 0.1165, 0.5781, 0.2614], ["P", "2i", 0.3402, 0.0246, 0.7951], ["O", "2i", 0.121, 0.9311, 0.8486], ["O", "2i", 0.1303, 0.411, 0.0997], ["O", "2i", 0.1352, 0.4777, 0.7043], ["O", "2i", 0.1593, 0.8086, 0.2539], ["O", "2i", 0.2488, 0.9895, 0.6208], ["O", "2i", 0.3407, 0.5581, 0.3797], ["O", "2i", 0.4544, 0.1069, 0.1773], ["O", "2i", 0.4554, 0.2731, 0.904]], "relaxed_in": "r²SCAN+U (U = 1 eV on Cr)", "starting_structure": "a calculated one from the Materials Project"}, "ground_state": {"method": "r²SCAN+U", "program": "dft", "energy_above_hull_meV_per_atom": 30, "magnetic_order": "antiferromagnetic"}, "notes_on_the_results": {"notes": ["Electrons, whose edge lies at the zone-boundary point k = (0, 0.5, 0): 10.6 mₑ at 18° from [110], 30.5 at 15° from the normal to the ab plane and 55 at 20° from [1−10], with a harmonic mean of 20.6. Their density-of-states mass, with all bands and valleys, is 14.2 mₑ. At the edge's own wavevector, the next band of its spin lies 1.51 eV higher. Among the states within 0.1 eV of the edge, that vertical distance falls to about 0.43 eV.", "Holes, whose edge lies at the zone-boundary point k = (0, 0.5, 0): 3.69 mₑ along a, 97 at 9° from b and 990 normal to the ab plane, with a harmonic mean of 10.6. Their density-of-states mass, with all bands and valleys, is 11.8 mₑ. At the edge's own wavevector, the next band of its spin lies 1.04 eV lower. Among the states within 0.1 eV of the edge, that vertical distance falls to about 0.92 eV.", "HSE06 puts the conduction bottom at Γ, so the electrons' masses may differ from these."], "on_the_method": {"known_error": "We have no test on magnets or on bands as narrow as its electrons' and holes', whose masses depend strongly on the functional and the U, and whose real carriers often hop as small polarons."}}, "run_times": {"this_property": ["r²SCAN+U single point with band energies, 4 runs (26 atoms, 140 k-points, spin-polarised): from 1.8 min (bands at 128 k-points) to 2.4 min (bands at 320 k-points) on 16 vCPUs (AMD EPYC), summing to 8.4 min.", "BoltzTraP2, band interpolation and Boltzmann transport (26 atoms, 6 bands, 193 irreducible k-points): 3 s on 4 vCPUs (AMD EPYC).", "Together these used 2.2 vCPU-hours."]}}